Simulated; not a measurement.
{"formula": "SrGe3Cl8", "space_group": "Cm", "property": "effective masses", "method": {"name": "r²SCAN+rVV10 without spin–orbit coupling or phonons, as the bare bands' conductivity masses, averaged over each edge's carriers at 300 K", "program": "The DFT code and BoltzTraP2 26.3.1", "known_error": "In our tests against HSE06 with spin–orbit coupling, r²SCAN's mean masses were 8% off for the electrons of 12 semiconductors and 13% off for the holes of nine, which were mostly too light."}, "notes": ["A carrier's mass is the harmonic mean over directions.", "The distance to the next band is the least at one k-point, among the states within 0.1 eV of the edge.", "Values are capped at 50 mₑ. A heavier mass is only rough, and the interpolation's noise can make it far too light.", "Coordinates of k are in the reciprocal axes of the conventional cell.", "The remaining notes are on the crystal's structure and ground state.", "The gap of a halide in r²SCAN+rVV10 is typically 25 to 35% too narrow, by our tests."], "caution": "The crystal's structure or ground state is in some doubt; see the notes after the results.", "values": {"electron_mass_mₑ": 0.84, "electron_masses_by_direction_mₑ": {"along b": 0.3, "at 9° from the normal to the ab plane": 4.7, "at 9° from a": 25}, "electron_density_of_states_mass_mₑ": 3.0, "effective_density_of_conduction_states_at_300_K_per_cm3": 1.3e+20, "conduction_bottom_at": "zone-boundary point k = (0.5, 0.5, −0.5)", "distance_to_the_next_conduction_band_eV": 0.13, "hole_mass_mₑ": 0.62, "hole_masses_by_direction_mₑ": {"along b": 0.22, "along c": 2.7, "normal to the bc plane": "over 50"}, "hole_density_of_states_mass_mₑ": 2.8, "effective_density_of_valence_states_at_300_K_per_cm3": 1.2e+20, "valence_top_at": "zone-boundary point k = (0.5, 0.5, 0)", "distance_to_the_next_valence_band_eV": 0.09}, "structure": {"cell": {"a": 15.864, "b": 5.293, "c": 10.092, "beta": 128.26}, "sites": [["Sr", "2a", 0, 0, 0], ["Ge", "2a", 0.1215, 0, 0.5847], ["Ge", "2a", 0.3551, 0, 0.1161], ["Ge", "2a", 0.4591, 0, 0.6439], ["Cl", "2a", 0.1434, 0, 0.3818], ["Cl", "2a", 0.173, 0, 0.943], ["Cl", "2a", 0.3115, 0, 0.7909], ["Cl", "2a", 0.3373, 0, 0.35], ["Cl", "2a", 0.5777, 0, 1.0658], ["Cl", "2a", 0.6102, 0, 0.6292], ["Cl", "2a", 0.8576, 0, 0.0942], ["Cl", "2a", 0.9137, 0, 0.641]], "relaxed_in": "r²SCAN+rVV10", "starting_structure": "a calculated one from the Alexandria database"}, "ground_state": {"method": "r²SCAN+rVV10", "program": "dft", "energy_above_hull_meV_per_atom": 119, "magnetic_order": "none"}, "notes_on_the_results": {"notes": ["Holes, whose edge lies at the zone-boundary point k = (0.5, 0.5, 0): 0.22 mₑ along b, 2.71 along c and 1300 normal to the bc plane, with a harmonic mean of 0.62. Their density-of-states mass, with all bands and valleys, is 2.83 mₑ. At the edge's own wavevector, the next band lies 0.20 eV lower. Among the states within 0.1 eV of the edge, that vertical distance falls to about 0.09 eV.", "The remaining notes are on the crystal's structure and ground state.", "The crystal's relaxation moved far from the starting structure."]}, "run_times": {"this_property": ["r²SCAN+rVV10 single point with band energies, 6 runs (12 atoms, 36 k-points): from 7 s (bands at 50 k-points) to 40 s (bands at 320 k-points) on 16 vCPUs, summing to 2.5 min.", "r²SCAN+rVV10 single point with band energies (12 atoms, 36 k-points, bands at 1 k-point): 13 s on 4 vCPUs (Intel Xeon).", "BoltzTraP2, band interpolation and Boltzmann transport (12 atoms, 6 bands, 704 irreducible k-points): 25 s on 4 vCPUs (AMD EPYC).", "Together these used 43 vCPU-minutes."]}}